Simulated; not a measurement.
{"formula": "MnPdRhO6", "space_group": "P-31c", "property": "plasma frequency and Fermi velocity", "method": {"name": "r²SCAN", "program": "The DFT code and BoltzTraP2 26.3.1", "known_error": "In our tests on 28 metals, its plasma frequencies missed the measured ones by 13% in the median and were mostly too high, most of all in the magnets Fe and FeSn, at 1.7 and 2.6 times the measured."}, "notes": ["BoltzTraP2 interpolated the bands from 2736 irreducible k-points. The sums over the Fermi surface are at 300 K, without spin–orbit coupling. The plasma frequency is Drude's, unscreened. All electrons are taken to have one mean free path λ, which isn't calculated. Correlations that make electrons heavier are left out.", "These are the figures of the magnetic order that is given, and can change much with that order.", "The remaining notes are on the crystal's structure and ground state.", "Without a U, r²SCAN can turn an insulating oxide or halide with moments into a metal.", "r²SCAN can give a metal moments that are too large, or that the real one lacks, and can choose the wrong order."], "caution": "Some of these results are doubtful; see the notes after them.", "values": {"plasma_frequency_eV": 0.65, "rms_fermi_velocity_1e5_m_per_s": 0.79, "resistivity_times_mean_free_path_1e-16_ohm_m2": 101, "spin_polarisation_of_current_percent": 100}, "structure": {"cell": {"a": 4.958, "c": 8.323}, "sites": [["Mn", "2b", 0, 0, 0], ["Pd", "2c", "1/3", "2/3", 0.25], ["Rh", "2d", "2/3", "1/3", 0.25], ["O", "12i", 0.0032, 0.334, 0.6198]], "relaxed_in": "r²SCAN", "starting_structure": "a calculated one from the Alexandria database"}, "ground_state": {"method": "r²SCAN", "program": "dft", "energy_above_hull_meV_per_atom": 158, "magnetic_order": "ferrimagnetic"}, "notes_on_the_results": {"notes": ["The resistivity times λ is 97.7 × 10⁻¹⁶ Ω m² in the ab plane and 107 along c, with a harmonic mean of 101.", "The mean plasma frequency is 0.65 eV for the majority spin and 0.01 eV for the minority spin, which add in squares. In these sums the two spins have 0.26 and 0.00 states per eV and atom. With one relaxation time, the current's spin polarisation is 100%, in favour of the majority spin.", "In this method it has few carriers, whose number rests on a slight overlap of the bands, so these figures are only rough.", "The remaining notes are on the crystal's structure and ground state.", "The Mn ions lie on a symmetry axis and, by a rough count from the net moment, may have their d level partly filled. Uniform strains that split it led to no clearly lower state, but no run started from a Jahn–Teller distortion that alternates from ion to ion. So r²SCAN could have missed a gap that needs such a distortion, or an order of the orbitals or charges.", "The ground state leaves out spin–orbit coupling, which is strong on Rh, and can change or remove the moments, and with them the order and any gap."]}, "run_times": {"this_property": ["r²SCAN single point with band energies, 16 runs (18 atoms, 600 k-points, spin-polarised): from 28 s (bands at 72 k-points) to 92 s (bands at 320 k-points) on 16 vCPUs, summing to 16 min.", "BoltzTraP2, band interpolation and Boltzmann transport, 5 runs (18 atoms): from 6 s (13 bands, 390 irreducible k-points) to 50 s (15 bands, 2,736 irreducible k-points) on 4 vCPUs (Intel Xeon), summing to 83 s.", "Together these used 4.3 vCPU-hours."]}}